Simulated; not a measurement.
{"property": "how strain changes a point defect's energies", "host": "B20 CoSi", "formula": "CoSi", "defect": "Sc on a site of Co", "symbol": "Sc_Co", "method": "Plane-wave PAW DFT, in a supercell of 128 sites with 4×4×4 k-points, Methfessel–Paxton smearing of 0.2 eV and the defect's own symmetry, at 0 K and without vibrations, dispersion or spin–orbit coupling. It started on that site and was rattled and relaxed, and no other site was searched. PBEsol relaxed the atoms to 0.005 eV/Å without strain, and to 0.01 at each strain of the series. r²SCAN and RPBE each moved the atoms again, without strain. Each method has its own lattice and elastic constants, and its cutoff's middle is 390 eV in PBEsol, 570 eV in r²SCAN and 390 eV in RPBE. Each relaxed cell was searched for lower electronic states of that symmetry. A strained one starts from the unstrained structure and magnetic order, so another form may come lower under strain. Dipoles come from the stress less the perfect supercell's, averaged over the defect's own symmetry.", "known_error": "On about 4×4×4 k-points the main method (PBEsol, or RPBE in Fe, Co and Ni) missed 63 measured volumes of solutes and vacancies in elemental metals by just over 25% of their mean size on average, with every clear sign right, which narrowly fails a mark that was set beforehand. It was worst in iron and for both vacancies that were checked, whose contractions came out about twice the measured ones. No compound was checked. The series' departures from straight lines depend on the k-mesh, and are unsure.", "definitions": "Strain and stress are positive in tension. The conventional cell's a lies along x and its b in the plane of x and y, and tensors are listed as xx, yy, zz, yz, xz and xy. The elastic dipole is minus the formation energy's slope in the strain, with the atoms' chemical potentials fixed. The relaxation volume is that energy's slope in the pressure, where 1 Å³ is 6.24 meV/GPa. It's the crystal's change of volume at a fixed number of sites. An atom's listed neighbours are only its nearest, and may leave out bonds that are over about a tenth longer. Under biaxial strain the crystal is a film on the named plane with a free face, and under uniaxial stress a bar along the named direction with free sides, both by linear elasticity.", "notes": [], "host_crystal": {"space_group": "P2_13", "a_b_c_Å": {"PBEsol": [4.385, 4.385, 4.385], "r²SCAN": [4.382, 4.382, 4.382], "RPBE": [4.458, 4.458, 4.458]}, "volume_per_atom_Å3": {"PBEsol": 10.54, "r²SCAN": 10.52, "RPBE": 11.08}, "bulk_modulus_GPa": {"PBEsol": 241, "r²SCAN": 246, "RPBE": 208}, "elastic_constants_in_PBEsol_GPa": {"C11": 406, "C12": 159, "C44": 131}}, "structure_in_PBEsol": {"point_group_within_0.04_Å": "3", "in_words": "One Sc has 7 Si at 2.49 to 2.58 Å and 6 Co at 2.58 to 2.70 Å, and lies on a site of Co, which in the perfect crystal has 7 neighbours at a mean 2.35 Å.", "nearest_atoms_Å": ["Sc 0.00 0.00 0.00", "Si -1.44 -1.44 -1.44", "Si 0.00 0.84 -2.38", "Si 0.84 -2.38 0.00", "Si -2.38 0.00 0.84", "Co 2.07 0.88 -1.27", "Co 0.88 -1.27 2.07", "Co -1.27 2.07 0.88", "Si 2.42 0.00 0.92", "Si 0.00 0.92 2.42", "Si 0.92 2.42 0.00", "Co 0.85 -1.32 -2.20", "Co -2.20 0.85 -1.32", "Co -1.32 -2.20 0.85"]}, "Bader_charges_and_volumes_in_PBEsol": "Sc +1.27 e and 8.8 Å³; the perfect host's Co -0.54 e and 11.1 Å³; the perfect host's Si +0.54 e and 10.0 Å³", "elastic_dipole_eV": {"PBEsol": [19.7, 19.7, 19.7, 1.8, 1.8, 1.8], "r²SCAN": [21.3, 21.3, 21.3, 1.8, 1.8, 1.8], "RPBE": [18.4, 18.4, 18.4, 1.6, 1.6, 1.6]}, "relaxation_volume_Å3": {"PBEsol": 13.1, "r²SCAN": 13.9, "RPBE": 14.2}, "slopes_of_the_formation_energy": {"meV_per_%_of_biaxial_strain": {"(0 0 1)": {"PBEsol": -239, "r²SCAN": -263, "RPBE": -222}}, "meV_per_%_of_strain_under_uniaxial_stress": {"[1 0 0]": {"PBEsol": -86, "r²SCAN": -95, "RPBE": -79}}}, "agreement_of_the_methods": "Each of the defect's volumes and slopes has 3 methods. Of the 3 that aren't close to zero, they agree on every sign, and their range is a median 16% of the largest size.", "series_in_PBEsol": {"hydrostatic_pressure": {"volume_change_%": [-1.5, 0.0, 1.5], "pressure_GPa": [3.76, 0.0, -3.48], "defect": {"change_in_formation_energy_meV": [299, 0, -291], "mean_distance_from_Sc_to_its_7_nearest_Si_Å": [2.529, 2.544, 2.559]}}, "biaxial_strain_on_(0 0 1)": {"strain_%": [-2.0, -1.0, 0.0, 1.0, 2.0], "stress_GPa": [-9.63, -4.6, 0.0, 4.21, 8.05], "volume_change_per_unit_strain": 1.22, "defect": {"change_in_formation_energy_meV": [504, 246, 0, -233, -452], "mean_distance_from_Sc_to_its_7_nearest_Si_Å": [2.52, 2.532, 2.544, 2.556, 2.569]}}, "uniaxial_stress_along_[1 0 0]": {"strain_%": [-1.0, 0.0, 1.0], "stress_GPa": [-3.31, 0.0, 3.02], "volume_change_per_unit_strain": 0.44, "defect": {"change_in_formation_energy_meV": [88, 0, -84], "mean_distance_from_Sc_to_its_7_nearest_Si_Å": [2.54, 2.544, 2.549]}}}, "run_times": ["PBEsol relaxation, in the DFT code (128 atoms): 32 s on 32 vCPUs (AMD EPYC).", "PBEsol relaxation and search for lower states of the perfect supercell, in the DFT code (128 atoms): 75 s on 32 vCPUs (AMD EPYC).", "PBEsol relaxation and search for lower states, in the DFT code (128 atoms): 608 s on 32 vCPUs (Intel Xeon).", "PBEsol relaxations and searches for lower states under strain of the perfect supercell, in the DFT code, 3 runs (128 atoms): 165 to 366 s each on 32 vCPUs (AMD EPYC).", "PBEsol relaxations and searches for lower states under strain, in the DFT code, 3 runs (128 atoms): 453 to 2,521 s each on 32 vCPUs (AMD EPYC, Intel Xeon).", "r²SCAN relaxation and search for lower states of the perfect supercell, in the DFT code (128 atoms): 139 s on 32 vCPUs (AMD EPYC).", "r²SCAN relaxation and search for lower states, in the DFT code (128 atoms): 903 s on 32 vCPUs (Intel Xeon).", "RPBE relaxation and search for lower states of the perfect supercell, in the DFT code (128 atoms): 73 s on 32 vCPUs (AMD EPYC).", "RPBE relaxation and search for lower states, in the DFT code (128 atoms): 896 s on 32 vCPUs (Intel Xeon)."]}